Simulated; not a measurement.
{"formula": "KNaZnO2", "space_group": "C2/c", "property": "lattice thermal conductivity", "of": {"temperature_K": 300}, "method": {"name": "the phonons' Boltzmann equation with three-phonon, four-phonon and isotope scattering, and wave-like tunnelling between branches, on forces from r²SCAN", "program": "The DFT code, phono3py 4.13 and FourPhonon 1.3, with our own scripts for the force constants", "known_error": "In our test of r²SCAN near 300 K on 7 crystals with such strongly damped phonons, it was typically a factor of 1.4 from the measured value, and mostly too low."}, "notes": ["The conductivity is a mean over directions, for the perfect lattice as it is at 0 K, whether or not that survives to this temperature.", "The force constants were fitted to the forces in 142 randomly displaced supercells, with Born charges found by perturbation theory with r²SCAN.", "The strongest bonds set the cubic forces' share, which says little of a loosely held atom.", "The carriers' medians are weighted by the heat that each mode carries, and that of the free path needn't be the product of the other two. These medians follow whichever modes still carry the heat, so more scattering can raise them.", "The carriers' speed along a direction is only its part that way, and the figures that name no direction are of the mean.", "Branches are counted from the lowest at each wavevector.", "The phonons' mesh has 990 wavevectors, and a listed mode's share of the heat is that of all its equivalent wavevectors together. The modes nearest Γ also stand for the longer waves that the mesh misses, so their shares, and those of the lowest frequencies, depend on the mesh. The four-phonon rates are sampled at random, so the lifetime and share of a mode that is scattered mostly that way can be far off.", "Tunnelling between branches is in the conductivity, and is left out of the shares of the heat and of the medians.", "Wavevectors q are in the reciprocal axes of the conventional cell. After ≡ comes the shortest equivalent one.", "The remaining notes are on the crystal's structure and ground state.", "A measured crystal that otherwise matches it is reported with a distortion to a lower symmetry, which the calculated one lacks.", "The gap of an oxide of Zn, Cd, In or tetravalent Sn in r²SCAN is often half the real one."], "caution": "Some of these results are doubtful; see the notes after them.", "values": {"conductivity_W_per_m_K": 1.6, "conductivity_by_axis_W_per_m_K": {"a": 1.9, "b": 1.0, "c": 2.2}, "principal_conductivities_W_per_m_K": [1.0, 1.6, 2.3], "isotopically_pure_conductivity_W_per_m_K": 1.6, "conductivity_in_100_nm_grains_W_per_m_K": 1.5, "conductivity_by_axis_within_one_100_nm_grain_W_per_m_K": {"a": 1.7, "b": 0.96, "c": 2.1}, "frequency_below_which_heat_is_carried_in_100_nm_grains_cm-1": {"50%": 93, "90%": 285}, "percent_of_heat_by_the_lowest_three_branches_in_100_nm_grains": 45, "lattice_thermal_diffusivity_mm2_per_s": 0.67, "isochoric_heat_capacity_MJ_per_m3_K": 2.41, "heat_carriers": {"median_free_path_nm": 2.7, "median_speed_km_per_s": 2.4, "median_lifetime_ps": 1.2, "percent_of_heat_capacity_that_carries_half_the_heat": 2.9}, "heat_carriers_along_the_best_direction": {"median_speed_km_per_s": 2.0, "median_lifetime_ps": 1.0, "percent_of_heat_capacity_that_carries_half_the_heat": 2.6}, "heat_carriers_along_the_worst_direction": {"median_speed_km_per_s": 1.6, "median_lifetime_ps": 1.7, "percent_of_heat_capacity_that_carries_half_the_heat": 0.71}, "frequency_below_which_heat_is_carried_cm-1": {"50%": 77, "90%": 275}, "percent_of_heat_by_frequency_cm-1": {"0 to 50": 36, "50 to 100": 20, "100 to 150": 16, "150 to 200": 9, "200 to 250": 7, "250 to 300": 4, "300 to 350": 1, "350 to 400": 3, "over 400": 4}, "percent_of_heat_by_branch": {"1": 14, "2": 21, "3": 14, "4": 4, "5": 3, "6": 2, "7 to 30": 42}, "modes_that_carry_the_most_heat": [{"branch": 2, "at": "q = (1/9, 0, −1/11)", "equivalent_wavevectors": 2, "frequency_cm-1": 18, "speed_km_per_s": 3.4, "lifetime_ps": 34, "percent_of_heat": 2.8}, {"branch": 3, "at": "q = (0, 0, 1/11)", "equivalent_wavevectors": 2, "frequency_cm-1": 39, "speed_km_per_s": 5.8, "lifetime_ps": 7.6, "percent_of_heat": 2.0}, {"branch": 3, "at": "q = (1/9, 0, −1/11)", "equivalent_wavevectors": 2, "frequency_cm-1": 34, "speed_km_per_s": 5.6, "lifetime_ps": 8.8, "percent_of_heat": 2.0}, {"branch": 2, "at": "q = (1/9, 1/5, 0)", "equivalent_wavevectors": 4, "frequency_cm-1": 27, "speed_km_per_s": 2.9, "lifetime_ps": 15, "percent_of_heat": 1.9}, {"branch": 3, "at": "q = (1/9, 0, 0)", "equivalent_wavevectors": 2, "frequency_cm-1": 36, "speed_km_per_s": 5.3, "lifetime_ps": 8.3, "percent_of_heat": 1.8}, {"branch": 2, "at": "q = (1/9, 1/5, −1/11)", "equivalent_wavevectors": 4, "frequency_cm-1": 26, "speed_km_per_s": 3.7, "lifetime_ps": 7.8, "percent_of_heat": 1.6}, {"branch": 3, "at": "q = (0, 1/5, 0)", "equivalent_wavevectors": 2, "frequency_cm-1": 33, "speed_km_per_s": 4.6, "lifetime_ps": 7.5, "percent_of_heat": 1.5}, {"branch": 2, "at": "q = (0, 0, 1/11)", "equivalent_wavevectors": 2, "frequency_cm-1": 20, "speed_km_per_s": 3.2, "lifetime_ps": 18, "percent_of_heat": 1.4}], "heat_capacity_weighted_anharmonic_linewidth_percent_of_frequency": 6.2, "cubic_forces_at_classical_thermal_displacements_percent_of_harmonic": 25, "four_phonon_percent_of_heat_carrying_phonons_scattering": 29, "tunnelling_percent_of_conductivity": 24}, "structure": {"cell": {"a": 6.986, "b": 9.611, "c": 5.514, "beta": 126.23}, "sites": [["K", "4e", 0, 0.1254, 0.25], ["Na", "4e", 0, 0.7711, 0.25], ["Zn", "4e", 0, 0.4901, 0.25], ["O", "8f", 0.181, 0.3925, 0.1326]], "relaxed_in": "r²SCAN", "starting_structure": "a measured one from the Crystallography Open Database"}, "ground_state": {"method": "r²SCAN", "program": "dft", "energy_above_hull_meV_per_atom": 0, "magnetic_order": "none"}, "notes_on_the_results": {"notes": ["The direction of the lowest principal value lies along b.", "The conductivity would be 41% higher without four-phonon scattering, and 1% lower in the relaxation-time approximation.", "Our own correction for the longest sound waves, which phono3py's mesh samples poorly, gives 7% of the conductivity.", "The grains' walls are taken to scatter every phonon. The conductivity in grains includes 0.38 W/(m K) of tunnelling, which was calculated again with the walls' scattering added to the modes' widths. The values by axis within one grain include tunnelling.", "Tunnelling isn't calculated again for the mean values without four-phonon scattering and with one isotope of each element, but is held at 0.38 W/(m K).", "By the fitted force constants, the lowest optical mode at Γ is 53 cm⁻¹, with 57% of its kinetic energy on K, 17% on Zn, 14% on O and 12% on Na; and the lowest mode of the waves that double the cell, at the zone-boundary point q = (1, 0, 0) ≡ (0, 1, 0), is 42 cm⁻¹, with 53% of its kinetic energy on K, 24% on Na and 22% on O. A mode can be low because its atoms are heavy, so these shares needn't show which atom is held most loosely.", "At 300 K its phonons are strongly damped. Heat then also shifts their frequencies, which is left out, and can change the value by a third or more.", "A separate calculation of its harmonic spectrum, by frozen waves, found no imaginary mode at its own wavevectors.", "The remaining notes are on the crystal's structure and ground state.", "The crystal's relaxation began in space group P2_1/c with 20 atoms in the primitive cell, and ended within 0.03 Å of the higher symmetry of space group C2/c."]}, "run_times": {"this_property": ["Drawing of randomly displaced supercells: 2 s on 4 vCPUs (AMD EPYC).", "r²SCAN single point, 116 runs: from 7 s (30 atoms, 4 k-points) to 24 s (40 atoms, 2×2×2 k-mesh) on 4 vCPUs (AMD EPYC), summing to 33 min.", "r²SCAN single point, 30 runs: from 5 s to 15 s (both of those: 50 atoms, 2×2×2 k-mesh) on 16 vCPUs, summing to 4.3 min.", "r²SCAN DFPT permittivity and Born charges with their ground state (10 atoms, 90 k-points, further k-points of its own for the field's response): 13 s on 16 vCPUs (AMD EPYC).", "phono3py and FourPhonon, phonon Boltzmann transport with three-phonon scattering and randomly sampled four-phonon processes, after a fit of force constants to given forces (10 atoms, 990 three-phonon q-points): 5.5 min on 16 vCPUs (AMD EPYC).", "Together these used 4.9 vCPU-hours."]}}